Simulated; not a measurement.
{"formula": "SiC", "space_group": "F-43m", "property": "the optical frequencies, with the atoms that move in each", "method": {"name": "lattice dynamics at Γ, starting from the crystal as relaxed in BLYP", "program": "our DFT code", "run_in": "BLYP", "as_run": ["Our DFT code calculated the vibrations at Γ by perturbation theory in BLYP, for the relaxed crystal."], "in_general": "The harmonic frequencies at the zone centre of the primitive cell are calculated in the ground state's own method and magnetic order, for a metal or an insulator. They leave out the longitudinal shift, anharmonicity and the rest of the zone, so they can't show that a crystal is stable. Against 15 or more crystals' measurements, r²SCAN's and HSE06's highest frequency was typically 2 or 3% off, more if soft. Our DFT code gives the force constants, or VASP the forces on displaced atoms, from which our own scripts take them. The scripts impose the crystal's symmetry and the acoustic sum rule, and find the modes."}, "notes": ["Our DFT code calculated the vibrations at Γ by perturbation theory in BLYP, for the relaxed crystal."], "structure": {"cell": {"a": 4.412}, "sites": [["Si", "4a", 0, 0, 0], ["C", "4c", 0.25, 0.25, 0.25]], "relaxed_in": "BLYP", "starting_structure": "a measured one from the Crystallography Open Database"}, "values": {"lowest_optical_vibration_at_Γ_in_cm⁻¹": 757, "highest_vibration_at_Γ_without_the_longitudinal_shift_in_cm⁻¹": 757}, "notes_on_the_results": {"notes": ["Optical vibrations at Γ in cm⁻¹: 757 (×3). Its kinetic energy is 70% C and 30% Si. In a polar crystal these are the transverse frequencies.", "Each element's frequency in cm⁻¹, if one of its atoms moved in every primitive cell, all in step, with the other atoms held, as a root mean square over sites and directions: Si 415 and C 634. That leaves out the forces between an atom and its own copies, the nearest 3.1 Å away, so an atom that moved alone could be far faster. The root mean square of all the frequencies at Γ, with the three acoustic ones as zero, is 536 cm⁻¹."]}, "run_times": {"this_calculation": ["Our DFT code, BLYP DFPT Γ-point phonons with their ground state (2 atoms, 432 k-points): 2 s on 4 vCPUs (Intel Xeon)."]}}